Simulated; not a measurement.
{"formula": "CrGeSe3", "space_group": "P2_1/m", "property": "refractive index and optical absorption", "method": {"name": "r²SCAN+rVV10 by independent particles, moved to HSE06's gap, without excitons, local fields, phonons or spin–orbit coupling", "program": "dft", "known_error": "We have no test on magnets, and in our tests on 54 other crystals with direct gaps over 1.2 eV, it missed the refractive index measured below the gap by 3% on average."}, "notes": ["In a magnet one shift for all transitions is crude, and those within an ion's own shell, which colour many such crystals, are missing. Local fields would lower the index and the absorption most for light polarised perpendicular to its layers. In our tests on four layered semiconductors, that index less the one within the layers was 0.2 to 0.6 too high, so a large birefringence may be half the real one, and a small one many times too small or of the wrong sign.", "HSE06 can open a false gap in a magnetic chalcogenide, pnictide or intermetallic compound of V, Cr, Fe, Co or Ni that is really a metal, or make a real gap far too wide: in one of our tests three times the measured one.", "The onsets share the error of HSE06's gap. In our tests on 44 magnetic insulators of 3d metals, HSE06 missed the measured gap, mostly an edge of absorption, by 0.7 eV on average, and was usually too wide.", "The remaining notes are on the crystal's structure and ground state.", "A non-collinear magnetic order, of which none was calculated, may be lower.", "r²SCAN+rVV10 can choose the wrong magnetic order, or give one to a crystal that really has none."], "caution": "The crystal's structure or ground state is in some doubt; see the notes after the results.", "values": {"refractive_index_at_long_wavelengths": 3.81, "electronic_permittivity": 14.5, "refractive_index_at_589_nm": 5.19, "refractive_index_at_589_nm_by_polarisation": {"at 7° from c": 3.85, "along b": 5.25, "nearly perpendicular to the bc plane": 6.21}, "birefringence_at_long_wavelengths": 0.392, "birefringence_at_589_nm": 2.356, "abbe_number": null, "onset_of_direct_absorption_at_1_per_μm_eV": 1.16, "onset_above_band_gap_eV": 0.99, "onset_of_direct_absorption_at_10_per_μm_eV": 1.3, "direct_absorption_at_589_nm_per_μm": 45, "efficiency_of_an_ideal_solar_cell_0.5_μm_thick_by_direct_absorption_percent": 0.4}, "structure": {"cell": {"a": 6.459, "b": 3.677, "c": 9.158, "beta": 88.84}, "sites": [["Cr", "2e", 0.0762, 0.25, 0.3354], ["Ge", "2e", 0.4308, 0.25, 0.7025], ["Se", "2e", 0.0797, 0.25, 0.8146], ["Se", "2e", 0.3914, 0.25, 0.166], ["Se", "2e", 0.7608, 0.25, 0.5105]], "relaxed_in": "r²SCAN+rVV10", "starting_structure": "a calculated one from the Alexandria database"}, "ground_state": {"method": "r²SCAN+rVV10", "program": "dft", "energy_above_hull_meV_per_atom": 47, "magnetic_order": "antiferromagnetic"}, "notes_on_the_results": {"notes": ["Every transition is moved up by 0.39 eV, which makes the least direct gap 1.08 eV, as in HSE06. The band gap in HSE06 is 0.17 eV, and without phonons nothing is absorbed between the two.", "The transition across r²SCAN+rVV10's least direct gap is forbidden or nearly so: its Kane energy 2|p|²/m is under 0.01 eV. The first transition at that point whose mean Kane energy is 1 eV or more lies 1.06 eV higher.", "The polarisations' onsets lie close together: their spread, from where one reaches 1 per μm to where all do, is 0.05 eV.", "Up to 8 eV, the mean ε₂, smoothed by 0.1 eV, has peaks of 8.3 at 1.4 eV, 21 at 2.2 eV and 12 at 3.9 eV.", "Light of 589 nm lies above the direct gap, so the index there is the real part of a complex one, which we haven't tested and which can change fast with the wavelength. The mean index doesn't rise from 656 nm to 486, where it is 4.95 and 3.11, so it has no Abbe number.", "Sunlight (AM1.5G) offers 69.0 mA/cm² above the band gap of 0.17 eV, of which a film 500 nm thick on a mirror, with no reflection at its front, absorbs 42.3 by direct transitions. With only the radiative loss of a perfect absorber with that gap, a film's efficiency would be 0.4%. With so indirect a gap a real film also absorbs with a phonon's help, as silicon does, and could be far more efficient.", "The remaining notes are on the crystal's structure and ground state.", "The crystal lies 47 meV per atom above another structure of this formula, one built by analogy with a form of CrGeTe₃, in space group R-3.", "Against the structure on which the magnetic orders were first compared, the lowest one's relaxation strains the crystal by up to 1.7% and shifts atoms by up to 0.09 Å.", "Calculated moments can open a gap as narrow as this crystal's in one that is really a metal, as r²SCAN's do in TaSe₂, though a real gap may also be wider."]}, "run_times": {"this_property": ["HSE06 single point with band energies, 2 runs (20 atoms, 18 k-points, bands at 11 k-points, spin-polarised): 82 to 92 s each on 16 vCPUs (AMD EPYC).", "PBEsol+U single point, 6 runs (20 atoms, 8 k-points, spin-polarised): 8 to 17 s each on 4 vCPUs (AMD EPYC), summing to 74 s.", "PBEsol+U search for the lowest filling of the orbitals (20 atoms, 8 k-points, spin-polarised, light settings): 31 s on 4 vCPUs (AMD EPYC).", "r²SCAN+rVV10 single point with independent-particle optics (20 atoms, 200 k-points, 254 bands, k·p interpolation between the k-points, spin-polarised): 3.0 min on 16 vCPUs (AMD EPYC).", "r²SCAN+rVV10 single point with independent-particle optics (20 atoms, 200 k-points, 1 k-point for the optics, 49 empty bands, spin-polarised): 79 s on 16 vCPUs (AMD EPYC).", "Together these used 2.0 vCPU-hours."]}}